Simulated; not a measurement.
{"formula": "GeO2", "space_group": "P3_121", "property": "band gap", "method": {"name": "HSE06, without phonons or spin–orbit coupling, but for the values that name the coupling", "program": "dft"}, "notes": ["The remaining notes are on the crystal's structure and ground state.", "A real form can lie above another if it is made at high pressure or temperature. DFT can also misrank two forms, as r²SCAN puts rutile above anatase, and hcp Co above bcc."], "structure": {"cell": {"a": 4.988, "c": 5.675}, "sites": [["Ge", "3a", 0.451, 0, "1/3"], ["O", "6c", 0.093, 0.6968, 0.4232]], "relaxed_in": "r²SCAN", "starting_structure": "a measured one from the Crystallography Open Database"}, "values": {"band_gap_eV": 5.46, "gap_type": "indirect", "valence_top_at": "K", "conduction_bottom_at": "Γ", "least_direct_gap_eV": 5.52, "least_direct_gap_at": "Γ", "band_gap_with_spin_orbit_eV": 5.46}, "measured": ["The measured optical gap is about 5.8 eV, from a Tauc plot for direct transitions, at room temperature, by diffuse reflectance, on a polycrystal, taken here to be of the form with space group P3_121 (Karmakar et al., RSC Advances, 2026).", "A measured optical gap includes the effect of vibrations, which usually narrow it, by as much as 1 eV in the widest gaps. The exciton's binding lowers it too, and only some calculations include that. It can lie above a calculated one where the gap is indirect or forbidden, or where it is read from a Tauc plot, which depends on the kind of transition that is assumed.", "Measured: band gap 6.6 eV (hexagonal, quartz type)."], "ground_state": {"method": "r²SCAN", "program": "dft", "energy_above_hull_meV_per_atom": 58, "band_gap_eV": 4.22, "magnetic_order": "none"}, "notes_on_the_results": {"notes": ["Spin–orbit coupling doesn't change the gap in r²SCAN on this structure, and so is taken not to change HSE06's.", "The remaining notes are on the crystal's structure and ground state.", "The crystal lies 58 meV per atom above another structure of this formula, one from the Materials Project in space group P4_2/mnm."], "on_the_method": {"known_error": "In our tests on crystals other than halides to which it gave 4 to 6 eV, HSE06 missed 14 measured band gaps by 0.4 eV on average, nearly always too narrow, and 28 edges of absorption by as much, either way."}}, "run_times": {"this_property": ["HSE06 single point with band energies (9 atoms, 4×4×4 k-mesh, bands at 2 k-points): 19 s on 16 vCPUs (Intel Xeon).", "r²SCAN+SOC single point with band energies (9 atoms, 100 k-points, with a search for the band edges): 49 s on 16 vCPUs (Intel Xeon).", "Together these used 18 vCPU-minutes.", "Of these, the runs added for a study of the band edges with spin–orbit coupling used 13 vCPU-minutes."]}}